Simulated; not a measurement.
{"formula": "NbSe2", "space_group": "P-3m1", "property": "phonon-limited electrical resistivity", "method": {"name": "An attempt at harmonic phonons and their coupling to the electrons by linear response in r²SCAN, without spin–orbit coupling", "program": "dft", "known_error": "In our tests, several metals that have been made had an imaginary phonon in PBEsol, and of the 48 that didn't, three had one in r²SCAN."}, "notes": ["The second relaxation and the linear response have no dispersion forces."], "structure": {"cell": {"a": 3.486, "c": 6.28}, "sites": [["Nb", "1a", 0, 0, 0], ["Se", "2d", "1/3", "2/3", 0.2626]], "relaxed_in": "r²SCAN+rVV10", "starting_structure": "a calculated one from the Materials Project"}, "values": {"resistivity_300K_microohm_cm": null}, "ground_state": {"method": "r²SCAN+rVV10", "program": "dft", "energy_above_hull_meV_per_atom": 47, "magnetic_order": "none"}, "notes_on_the_results": {"notes": ["No value is given. In r²SCAN it has an imaginary harmonic phonon, of 5.8i meV at q = (0.33, 0.17, 0.33) in the reciprocal axes of the cell that is given. The crystal may distort, or be held by its atoms' own motion, or the functional may be wrong. In that phonon, Nb has 88% of the atoms' mean square displacement and Se 12%. That displacement is 92% in the plane of a and b. Of the mean square motion between Nb and its nearest neighbours (Se), 19% is along the bonds and the rest across them. For the linear response, the crystal was first relaxed again in r²SCAN, where its volume is 4.9% larger and its cell's proportions change by 3%.", "The remaining notes are on the crystal's structure and ground state.", "The crystal lies 47 meV per atom above another structure of this formula, a measured one (COD 1539310) in space group P6_3/mmc."]}, "run_times": {"this_property": ["r²SCAN single point (3 atoms, 196 k-points): 4 s on 4 vCPUs (AMD EPYC).", "r²SCAN relaxation (3 atoms, 648 k-points, 6 steps): 9 s on 4 vCPUs (AMD EPYC).", "r²SCAN relaxation (3 atoms, 3,610 k-points, 5 steps): 10 s on 16 vCPUs (AMD EPYC).", "r²SCAN DFPT electron–phonon coupling with its ground state, Boltzmann resistivity and Eliashberg equations, stopped early after an imaginary phonon (3 atoms, 288 k-points, 36-point q-mesh): 53 s on 16 vCPUs (AMD EPYC).", "Together these used 18 vCPU-minutes."]}}